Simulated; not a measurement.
{"formula": "InAs", "space_group": "F-43m", "property": "a dopant's or impurity's charge states, levels and formation energy", "of": {"defect": "O on As's site"}, "series": ["Guests on As's site in InAs (F-43m)", "O on As's site in different crystals"], "results": {"r²SCAN+rVV10": {"method": {"name": "r²SCAN+rVV10 supercell at one k-point, searched from several starting structures in PBEsol, corrected for its size, and set against HSE06's band edges, with the energies of the states that are stable or nearly so from a larger supercell of 128 atoms at four k-points", "program": "VASP 6.6.1 for the supercells and the alignment of the band edges, and our DFT code for the host's permittivities, gap in HSE06 and competing phases, with our own scripts for the search, the relaxations and the size correction", "known_error": "As it's run here, 16 levels of single donors were 0.12 eV from measured ones on average, or 39% of their mean depth. It gave no value for 4 more, which may be the harder ones. For impurities of all sorts it missed our pass mark in Ge, since it lacked over a fifth of the levels and it often mistook the change from one guest to another: 29 levels were 24% of the gap off on average, and mostly too high. The tests of the method as it's run here weren't blind: the calculation, and our rules for which values count, were refined after results on those cases had been seen, though nothing was fitted to them. With earlier builds and no larger supercell, a blind test missed our pass mark on 20 donors, whose depths were 0.15 eV from measured ones on average (75% of the mean depth). Formation energies were checked only for 8 interstitial 3d metals in Si, and were 0.43 eV (16%) from measured ones on average, and mostly too low.", "formation_energies": "They are VASP's, all raised by 0.08 eV, which is our DFT code's difference from it on single points at a charge of +1, each with its own elements. That is because VASP's PAW files here are lighter."}, "values": {"host_band_gap_in_HSE06_eV": 0.43, "stable_charges": [1, 0], "transition_levels": [{"charges": "+1/0", "rests_on": "a hydrogen-like model with r²SCAN's band mass", "above_valence_band_eV": 0.42, "below_conduction_band_eV": 0.0, "kind": "shallow donor"}], "formation_energy_with_fermi_level_at_valence_band_top_eV": {"+1": 1.33, "0": 1.76, "-1": 2.7}, "formation_energy_with_fermi_level_in_mid_gap_eV": 1.55, "growth_for_these_energies": {"favours_the_defect": "most", "chemical_potentials_from_elements_at_0_K_eV": {"O": -3.19, "As": -0.72}, "in_equilibrium_with": ["elemental In", "solid In₂O₃ from the Materials Project"]}}, "bader_charges": {"method": "Bader's partition of r²SCAN+rVV10's density in our DFT code, on VASP's structures and spins, in units of e. They are usually much smaller than formal charges.", "by_the_cell's_charge": {"+1": {"guest": -1.24, "atom_that_it_replaces": -0.84, "nearest_neighbours": [{"element": "In", "count": 3, "mean_charge": 1.07, "in_the_perfect_crystal": 0.84}]}}}, "second_code": {"method": "Our DFT code repeated the stable states in r²SCAN+rVV10 as single points on VASP's structures and spins, with its own PAW files and its own energies of the elements. It then searched each for a lower electronic state, with the spin free and the atoms held. The structures, the band edges, any change in a larger supercell and any hydrogen-like estimate are taken from the first calculation, so those aren't checked.", "formation_energy_from_the_elements_in_mid_gap": {"VASP_eV": -1.0, "dft_eV": -0.92, "difference_as_percent": 8.4}, "search_by_charge": {"+1": "It found no state more than 0.05 eV lower."}}}, "HSE06": {"method": {"name": "HSE06 supercell at one k-point, with the atoms relaxed from where r²SCAN+rVV10 left them after a search in PBEsol, and corrected for its size, with r²SCAN+rVV10's changes of energy in a larger supercell of 128 atoms at four k-points", "program": "Our DFT code, after the semilocal runs in VASP 6.6.1, with our own scripts for the search, the relaxations and the size correction", "known_error": "As it's run here, 19 levels of single donors were 0.10 eV from measured ones on average, or 32% of their mean depth. It gave no value for 1 more, which may be the harder ones. For impurities of all sorts it missed our pass mark in Ge, since it lacked over a fifth of the levels and it often mistook the change from one guest to another: 30 levels were 24% of the gap off on average, and mostly too high. The tests of the method as it's run here weren't blind: the calculation, and our rules for which values count, were refined after results on those cases had been seen, though nothing was fitted to them. With an earlier build of VASP, no larger supercell and the atoms held, a blind test missed our pass mark on 20 donors, whose depths were 0.13 eV from measured ones on average (59% of the mean depth)."}, "values": {"host_band_gap_eV": 0.43, "stable_charges": [1, 0], "transition_levels": [{"charges": "+1/0", "rests_on": "a hydrogen-like model with r²SCAN's band mass", "above_valence_band_eV": 0.43, "below_conduction_band_eV": 0.0, "kind": "shallow donor"}]}}, "DD-RSH-CAM": {"method": {"name": "DD-RSH-CAM supercell at one k-point, with the atoms relaxed from where r²SCAN+rVV10 left them after a search in PBEsol, and corrected for its size, with r²SCAN+rVV10's changes of energy in a larger supercell of 128 atoms at four k-points", "program": "Our DFT code, after the semilocal runs in VASP 6.6.1, with our own scripts for the search, the relaxations and the size correction", "known_error": "As it's run here, 20 levels of single donors were 0.15 eV from measured ones on average, or 50% of their mean depth, and mostly too deep. For impurities of all sorts it missed our pass mark in Ge, since it lacked over a fifth of the levels and it often mistook the change from one guest to another: 30 levels were 23% of the gap off on average, and mostly too high. The tests of the method as it's run here weren't blind: the calculation, and our rules for which values count, were refined after results on those cases had been seen, though nothing was fitted to them. With an earlier build of VASP, no larger supercell and the atoms held, a blind test missed our pass mark on 17 donors, whose depths were 0.19 eV from measured ones on average (79% of the mean depth)."}, "values": {"host_band_gap_eV": 0.53, "stable_charges": [1, 0], "transition_levels": [{"charges": "+1/0", "rests_on": "a hydrogen-like model with r²SCAN's band mass", "above_valence_band_eV": 0.53, "below_conduction_band_eV": 0.0, "kind": "shallow donor"}]}}}, "agreement": "The functionals r²SCAN+rVV10, HSE06 and DD-RSH-CAM agree that this defect can turn positive (a donor level), and that it is stable at a charge of +1 and 0. A level counts here however deep it is, and needn't dope the crystal. The one level that can be compared is (+1/0): r²SCAN+rVV10, HSE06 and DD-RSH-CAM make it shallow by the same hydrogen-like model, and differ by 2% of the gap. These results aren't independent: the hybrids start from r²SCAN+rVV10's structures and spins, or from each other's, and try no other charge, and r²SCAN+rVV10 takes HSE06's band edges.", "formation_energy_from_the_elements_in_mid_gap": {"about": "The guest comes from its element at 0 K, and any atom that it replaces returns to its own, so no compound limits their chemical potentials. The Fermi level is in the middle of HSE06's gap, and each method has its own lowest charge there. The elements have r²SCAN's structures and magnetic orders in each method, but for weak moments and moves worth under 0.05 eV, and any change that r²SCAN found in a larger supercell is added in each. Unless it's noted otherwise, the r²SCAN and rev-vdW-DF2 values are VASP's, shifted by our DFT code's difference from it on single points in r²SCAN. The HSE06 value comes from the same code and supercells as its levels, with no dispersion forces. The rev-vdW-DF2 value comes from single points in VASP on r²SCAN's structures and spins, at each charge within 0.5 eV of the lowest in r²SCAN. HSE06's and rev-vdW-DF2's formation energies haven't been checked against measurements.", "r²SCAN+rVV10": {"program": "VASP, shifted towards our DFT code", "charge": 1, "energy_eV": -0.92}, "HSE06": {"program": "our DFT code", "charge": 1, "energy_eV": -0.69, "by_charge_with_fermi_level_at_valence_band_top_eV": {"+1": -0.91}}, "rev-vdW-DF2": {"program": "VASP, shifted towards our DFT code", "charge": 1, "energy_eV": -1.28}, "agreement": {"on_the_sign": "they agree", "spread_eV": 0.59, "spread_as_percent_of_the_mean_size": 61}}, "explaining_quantities": {"about": "These are for the first supercell, and the charges that came out stable, except those whose energy is only an estimate. Each functional relaxes from the last one's structure, and stops once it's predicted to gain under 8 meV more (16 in r²SCAN, after its first step), so distances may be a few hundredths of an Å off its own minimum, or still the last one's. One k-point can split bonds that should be equal, by as much as 6% for a soft centre in a narrow gap, and so a splitting of that size doesn't show a real distortion. A guest's move off its site may be false too. Orbitals are Kohn–Sham ones at the supercell's one k-point, which misses the band edges, and count from that functional's own valence-band top with no correction for the cell's charge, so they aren't transition levels. The nearest atoms needn't all be bonded.", "host_band_edges_on_r²SCAN+rVV10's_structure_with_the_mean_potentials_aligned": {"r²SCAN+rVV10": {"valence_band_top_eV": 0.0, "conduction_band_bottom_eV": 0.13}, "HSE06": {"valence_band_top_eV": -0.16, "conduction_band_bottom_eV": 0.26}}, "host_static_permittivity_in_HSE06_principal_values": [14.7, 14.7, 14.7], "r²SCAN+rVV10": {"moments_and_shares": "within VASP's atomic spheres", "nearest_atoms_of_the_replaced_atom_Å": {"In": [2.63, 2.63, 2.64, 2.64]}, "by_charge": {"+1": {"no_atom_moved_in_this_functional": true, "nearest_atoms_Å": {"In": [2.22, 2.22, 2.23, 3.52]}, "guest_off_its_site_Å": 0.4, "largest_move_of_a_host_atom_Å": 0.48, "the_cell's_moment_μB": 0, "highest_filled_orbital": {"eV": -0.15, "percent_on_the_guest": 1}, "lowest_empty_orbital": {"eV": 0.84, "percent_on_the_guest": 8}}}}, "HSE06": {"moments_and_shares": "Hirshfeld's and Voronoi's, in our DFT code", "nearest_atoms_of_the_replaced_atom_Å": {"In": [2.63, 2.63, 2.64, 2.64]}, "by_charge": {"+1": {"nearest_atoms_Å": {"In": [2.22, 2.22, 2.23, 3.58]}, "guest_off_its_site_Å": 0.45, "largest_move_of_a_host_atom_Å": 0.49, "the_cell's_moment_μB": 0, "highest_filled_orbital": {"eV": -0.22, "percent_on_the_guest": 1}, "lowest_empty_orbital": {"eV": 1.27, "percent_on_the_guest": 10}}}}, "DD-RSH-CAM": {"moments_and_shares": "Hirshfeld's and Voronoi's, in our DFT code", "nearest_atoms_of_the_replaced_atom_Å": {"In": [2.63, 2.63, 2.64, 2.64]}, "by_charge": {"+1": {"nearest_atoms_Å": {"In": [2.18, 2.18, 2.19, 3.63]}, "guest_off_its_site_Å": 0.48, "largest_move_of_a_host_atom_Å": 0.51, "the_cell's_moment_μB": 0, "highest_filled_orbital": {"eV": -0.21, "percent_on_the_guest": 0}, "lowest_empty_orbital": {"eV": 1.27, "percent_on_the_guest": 10}}}}}, "structure": {"host": {"relaxed_in": "r²SCAN+rVV10", "relaxed_by": "our DFT code", "cell": {"a": 6.082}, "sites": [["In", "4a", 0, 0, 0], ["As", "4c", 0.25, 0.25, 0.25]], "starting_structure": "a measured one from the Crystallography Open Database"}, "defect_in_r²SCAN+rVV10": {"supercell_vectors_Å": [[9.123, 0.0, -9.123], [0.0, 9.123, -9.123], [9.123, 9.123, 0.0]], "the_16_nearest_atoms_from_the_guest_by_charge_Å": {"+1": [["In", -1.17, -1.15, -1.5], ["In", 1.5, -1.15, 1.17], ["In", -1.16, 1.51, 1.16], ["In", 2.04, 2.05, -2.01], ["As", -2.78, -2.77, -0.15], ["As", 0.17, -2.77, 2.79], ["As", -2.79, 0.2, 2.79], ["As", 3.18, -2.73, -0.21], ["As", 0.21, -2.73, -3.18], ["As", 3.19, 0.22, 2.75], ["As", -2.76, 0.22, -3.19], ["As", 0.19, 3.2, 2.75], ["As", -2.75, 3.21, -0.19], ["As", 0.19, 3.33, -3.33], ["As", 3.34, 0.22, -3.33], ["As", 3.35, 3.35, -0.17]]}}}, "notes": {"on all the methods": ["Charges from +1 to −3 were calculated, in a supercell of 54 atoms whose images lie 12.9 Å apart. There, at one mean-value k-point, away from Γ, VASP relaxed 43 defect structures with PBEsol, and then, with r²SCAN+rVV10, the best at each charge that the defect held. A relaxation stops, often at its first step in the second functional, once it is predicted to gain under 4 meV more in the first or 8 meV in the second (16 after its first step), and that gain is counted. One that runs out of steps may have up to 50 meV left. The size correction (after Kumagai and Oba) uses a static permittivity of 14.7, from our DFT code's perturbation theory with HSE06. Of the structures in PBEsol, 20 began from random distortions, at charges of +1, 0 and −1. Where PBEsol left other forms near the best there, the lowest few were relaxed in r²SCAN+rVV10 too. Last, two in PBEsol began from the best structure of a nearby charge. That stage, with its finds carried to nearby charges, lowered the first supercell's own state by 0.09 eV at +1.", "With so narrow a gap in r²SCAN the bands are far from parabolic, so the band mass is rough, and so is a shallow level's depth.", "Only the nearest neighbours are listed, so longer bonds may be left out.", "Every value leaves out spin–orbit coupling, which in r²SCAN+rVV10 narrows the host's gap by 0.11 eV (80%).", "The host was relaxed with its symmetry kept. On a coarser k-mesh that both codes took, VASP's gap with the supercell's PAW files differs from our DFT code's in HSE06 by −0.006 eV (−1.5%), and in DD-RSH-CAM by −0.042 eV (−7.8%). The conduction-band bottom is set by our DFT code's gap, so depths below it from VASP's cells would change by as much against VASP's own.", "DD-RSH-CAM's share of exact exchange comes from the electronic permittivity in HSE06, since r²SCAN nearly closes the gap, and wasn't made self-consistent. Fitted to the screening in the random-phase approximation on r²SCAN's bands, its inverse range is 1.17 Å⁻¹.", "Spin–orbit coupling closes the host's gap in r²SCAN, or nearly does, and may invert its bands, so that gap's change may understate how far the edges move.", "The search can still miss a lower structure. In 91 settled defects of a random sample, twelve further random starting structures at each charge that they held lowered the least energy at some Fermi level by over 0.1 eV in 11, in r²SCAN's first supercell. The median of those falls was 0.4 eV (17% of the gap), and the largest 1.9 eV. Counting unstable charges too, 27 of 424 states fell by over 0.1 eV. This record's values include no such further random structures.", "At a charge of +1, the stage with random starts replaced the search's earlier state, for a gain of under 0.5 eV. That earlier state didn't go on to any larger supercell or hybrid, where it could be the lower. ", "To scale any error here, 0.1 eV is 23% of this crystal's gap in HSE06. The tests and other runs of ours that the methods' notes cite mostly used earlier builds of the programs."], "on r²SCAN+rVV10": ["Aligned by the mean electrostatic potential, HSE06's valence-band top lies 0.16 eV below r²SCAN+rVV10's, and its conduction-band bottom 0.14 eV above r²SCAN+rVV10's, whose gap is 0.13 eV with the supercell's settings. Unless it is said below, a deep level stays put while those edges move, so its depth changes by that edge's shift.", "With r²SCAN+rVV10, VASP also relaxed the states that are stable or nearly so in a larger supercell, of 128 atoms whose images lie 17.2 Å apart, and corrected them likewise. That changed their energies by −0.04 eV at +1 and −0.03 eV at 0. In that cell they and the perfect crystal were last relaxed with four k-points in place of one, which by itself changed their energies by up to 0.04 eV. The results include those changes, while the structures are the first cell's. Any other charge takes the change of the nearest one that was repeated. Counting from the valence-band top, the first cell alone gave (+1/0) shallow, under 0.01 eV from the conduction-band bottom by a hydrogen-like model.", "The level (+1/0) is shallow: no deeper state of its electron was found by a search that began in PBEsol, and a hydrogen-like model with a calculated band mass of 0.046 free-electron masses binds it by under 0.01 eV. No negative state was found to be stable in the gap (though the crossing (+1/−1) lies only 0.26 eV inside the conduction band).", "At a charge of +1, it has 3 In at 2.22 Å, where As had 4 In at 2.63 Å (of which 1 In is now 3.52 Å away), and lies 0.4 Å off the site.", "At a charge of −1 it or the atoms near it can rearrange, but the best such structure that was found misses being stable by 0.52 eV where it comes nearest: it has 4 In at 2.26 to 2.30 Å, where As had 4 In at 2.63 Å.", "With the Fermi level at the valence-band top, the formation energy is 4.38 eV at a charge of −2 and 5.95 eV at −3. By these runs those charges are never stable, and in a larger cell the defect may not keep them.", "O₂ is taken as no richer than at 1000 K and 1 bar, and all else is at 0 K.", "The chemical potentials rest on energies at 0 K in r²SCAN+rVV10, by our DFT code, of the elements, the host and any competing phases, each relaxed within its symmetry and searched for lower magnetic states in small cells. Those phases were picked from lists of known and predicted crystals by earlier calculations and learned potentials' estimates, so one may have been missed. Unmeasured cells that seem to be only the host with a little of the guest weren't counted."], "on HSE06": ["Our DFT code then relaxed the perfect cell and five of the defect's structures in HSE06, on the same lattice but without dispersion forces. The perfect cell's atoms hardly moved. The valence-band top is the perfect cell's highest level, moved by HSE06's step from its k-point to the true top, and the gap of 0.4 eV is HSE06's by our DFT code.", "At each structure's end our DFT code searched for a lower electronic state, with the net spin free. The atoms were held in that search, so it can miss a state that is lower only once they have moved. For the states that count it found none more than 0.03 eV lower.", "With r²SCAN+rVV10, VASP also relaxed the states that are stable or nearly so in a larger supercell, of 128 atoms whose images lie 17.2 Å apart, and corrected them likewise. That changed their energies by −0.04 eV at +1 and −0.03 eV at 0. In that cell they and the perfect crystal were last relaxed with four k-points in place of one, which by itself changed their energies by up to 0.04 eV. HSE06 wasn't run in that cell, and its energies at those charges are given the same changes. Any other charge takes the change of the nearest one that was repeated.", "As the Fermi level rises through the gap, the defect's charge goes from +1 to 0. (+1/0) is shallow: no deeper state of its electron was found, and a hydrogen-like model with a calculated band mass of 0.046 free-electron masses binds it by under 0.01 eV. No negative state was found to be stable in the gap (though the crossing (+1/−1) lies only 0.40 eV inside the conduction band).", "Counting from the valence-band top, the study from r²SCAN+rVV10's energies, in the same gap, has (+1/0) shallow, under 0.01 eV from the conduction-band bottom by a hydrogen-like model.", "At a charge of +1, it has 3 In at 2.22 Å, where As had 4 In at 2.63 Å (of which 1 In is now 3.58 Å away), and lies 0.4 Å off the site.", "The defect's own relaxation in HSE06 gained 0.02 eV at +1, 0.01 eV at 0, 0.01 eV at −1, 0.06 eV at −2 and 0.03 eV at −3.", "A shallow level's depth isn't the hybrid's own, since the model takes the mass and permittivity that the study in r²SCAN used."], "on DD-RSH-CAM": ["Our DFT code then relaxed the perfect cell and five of the defect's structures in DD-RSH-CAM, on the same lattice but without dispersion forces. The perfect cell's atoms hardly moved. The valence-band top is the perfect cell's highest level, moved by DD-RSH-CAM's step from its k-point to the true top, and the gap of 0.5 eV is DD-RSH-CAM's by our DFT code. DD-RSH-CAM's share of exact exchange falls from 100% at short range to 8% at long range, which is the inverse of the crystal's electronic permittivity, and is half way between at 0.4 Å.", "At each structure's end our DFT code searched for a lower electronic state, with the net spin free. The atoms were held in that search, so it can miss a state that is lower only once they have moved. For the states that count it found none more than 0.03 eV lower.", "With r²SCAN+rVV10, VASP also relaxed the states that are stable or nearly so in a larger supercell, of 128 atoms whose images lie 17.2 Å apart, and corrected them likewise. That changed their energies by −0.04 eV at +1 and −0.03 eV at 0. In that cell they and the perfect crystal were last relaxed with four k-points in place of one, which by itself changed their energies by up to 0.04 eV. DD-RSH-CAM wasn't run in that cell, and its energies at those charges are given the same changes. Any other charge takes the change of the nearest one that was repeated.", "As the Fermi level rises through the gap, the defect's charge goes from +1 to 0. (+1/0) is shallow: no deeper state of its electron was found, and a hydrogen-like model with a calculated band mass of 0.046 free-electron masses binds it by under 0.01 eV. No negative state was found to be stable in the gap (though the crossing (+1/−1) lies only 0.26 eV inside the conduction band).", "Counting from the valence-band top, the study from r²SCAN+rVV10's energies, in HSE06's gap of 0.4 eV, has (+1/0) shallow, under 0.01 eV from the conduction-band bottom by a hydrogen-like model.", "At a charge of +1, it has 3 In at 2.18 Å, where As had 4 In at 2.63 Å (of which 1 In is now 3.63 Å away), and lies 0.5 Å off the site.", "At a charge of −1 it can rearrange, but the best such structure that was found misses being stable by 0.52 eV where it comes nearest: it has 4 In at 2.24 to 2.29 Å, where As had 4 In at 2.63 Å.", "The defect's own relaxation in DD-RSH-CAM gained 0.03 eV at +1, 0.01 eV at 0, 0.02 eV at −1, 0.04 eV at −2 and 0.06 eV at −3.", "A shallow level's depth isn't the hybrid's own, since the model takes the mass and permittivity that the study in r²SCAN used."]}, "run_times": ["HSE06 single point, with a search for lower states, in our DFT code (54 atoms): 15 s on one H200.", "HSE06 relaxation, with a search for lower states, in our DFT code, 6 runs (54 atoms): 16 to 38 s each on one H200.", "HSE06 band edges of the host in our DFT code (2 atoms): 7 s on 16 vCPUs (AMD EPYC).", "DD-RSH-CAM single point, with a search for lower states, in our DFT code (54 atoms): 24 s on one H200.", "DD-RSH-CAM relaxation, with a search for lower states, in our DFT code, 6 runs (54 atoms): 14 to 41 s each on one H200.", "DD-RSH-CAM band edges of the host in our DFT code (2 atoms): 34 s on 16 vCPUs (Intel Xeon).", "HSE06 single point of a reference in our DFT code, 2 runs (2 atoms): 10 to 57 s each on 8 vCPUs (AMD EPYC).", "r²SCAN+rVV10 single point, with a search for lower states, in our DFT code, 2 runs (54 atoms): 58 to 60 s each on 8 vCPUs (AMD EPYC).", "r²SCAN+rVV10 single point of a reference in our DFT code, 2 runs (2 atoms): 8 to 19 s each on 8 vCPUs (AMD EPYC)."]}